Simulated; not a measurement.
{"material": "amorphous Si₈₇Al₁₃ oxide", "nominal_atomic_percent": {"Al": 4.43, "O": 65.93, "Si": 29.64}, "how_its_cells_were_made": "The learned potential PET-MAD-S 1.6 cooled 6 melts of about 99 atoms (starting temperature 4200 to 4500 K) at 92 to 99 K/ps, with its pressure corrected to DFT's, to 45% of their starting temperature, and then to 300 K in a few ps. VASP, in r²SCAN+rVV10 without spin, then relaxed each glass's atoms and volume at 0 K. Springs kept the hot anions from pairing. So fast a quench leaves more disorder than a real glass has, and the composition may really crystallise or unmix.", "cell": "Number 3 of 6. One cell's values scatter about the glass's.", "atoms_in_the_cell": {"Al": 4, "O": 64, "Si": 29}, "structure": {"method": "A learned potential's quench, last relaxed in r²SCAN+rVV10 by our DFT code.", "cubic_cell_side_angstrom": 11.183, "positions_angstrom": {"Al": [[4.15, 9.18, 4.41], [8.36, 10.7, 5.99], [1.19, 9.38, 4.2], [3.46, 0.31, 10.05]], "O": [[2.23, 4.32, 1.52], [0.03, 7.43, 1.06], [5.19, 10.6, 4.46], [6.19, 4.58, 7.68], [8.25, 0.11, 0.11], [8.25, 7.69, 9.41], [4.56, 1.61, 9.86], [2.54, 7.19, 1.56], [7.84, 6.52, 6.81], [3.68, 8.87, 6.08], [0.92, 1.2, 5.07], [10.56, 6.43, 8.91], [0.72, 2.88, 3.02], [0.7, 1.09, 7.72], [4.6, 4.27, 9.78], [1.52, 10.27, 6.17], [5.95, 7.55, 5.43], [3.19, 3.74, 6.17], [10.55, 0.43, 1.25], [4.13, 0.23, 6.7], [4.42, 7.36, 3.58], [6.65, 3.01, 10.84], [4.96, 8.04, 1.11], [4.4, 3.01, 0.93], [9.16, 6.44, 2.48], [8.33, 5.09, 9.0], [0.34, 10.03, 8.98], [8.5, 10.65, 2.66], [5.78, 6.61, 9.39], [3.91, 5.8, 7.72], [2.09, 6.08, 5.78], [10.02, 11.12, 6.23], [5.13, 2.15, 5.24], [8.71, 4.51, 4.14], [1.81, 0.76, 10.1], [9.88, 1.37, 3.63], [2.73, 9.5, 3.52], [1.53, 7.69, 8.3], [10.89, 4.78, 1.42], [3.74, 3.47, 3.47], [2.9, 9.98, 8.49], [6.92, 0.43, 6.13], [8.63, 4.07, 6.65], [4.04, 10.29, 11.1], [0.95, 5.46, 3.57], [5.14, 4.98, 4.98], [11.06, 10.2, 3.46], [10.33, 1.04, 9.85], [7.1, 1.62, 1.88], [6.79, 6.2, 3.37], [1.49, 4.99, 8.04], [10.66, 3.23, 5.34], [1.52, 6.17, 10.45], [6.17, 10.3, 1.47], [1.81, 8.73, 10.7], [6.45, 8.58, 7.76], [9.11, 2.55, 0.45], [9.22, 6.07, 11.16], [7.61, 4.27, 1.8], [10.56, 5.77, 5.67], [8.16, 9.02, 5.84], [4.52, 5.48, 1.87], [0.57, 7.87, 4.67], [6.22, 9.08, 10.31]], "Si": [[7.72, 5.05, 7.51], [3.11, 10.14, 6.83], [1.49, 7.39, 0.36], [5.58, 6.4, 4.38], [4.32, 3.53, 4.99], [10.06, 11.18, 2.75], [11.13, 2.19, 4.23], [0.51, 0.48, 9.22], [9.12, 6.35, 9.61], [5.11, 5.31, 8.67], [0.9, 4.36, 2.41], [1.62, 9.07, 9.13], [7.61, 2.89, 0.96], [0.73, 6.33, 4.93], [6.66, 7.98, 9.25], [8.07, 5.33, 2.93], [9.64, 4.46, 5.45], [3.75, 4.04, 1.96], [10.16, 6.21, 1.25], [9.59, 1.04, 0.09], [5.04, 2.94, 10.61], [5.3, 9.46, 0.4], [0.98, 6.26, 8.91], [4.08, 7.03, 1.96], [7.46, 0.06, 1.56], [2.68, 5.11, 6.91], [0.39, 0.34, 6.33], [5.37, 0.55, 5.6], [7.16, 7.95, 6.45]]}}, "density": {"method": "The volume that VASP's r²SCAN+rVV10 gave after the learned potential's quench.", "known_error": "It was 4% from the measured density (root mean square) in 45 oxide glasses and dense films.", "g_per_cm3": 2.31}, "thermal_conductivity": {"method": "Calculated by the harmonic theory of Allen and Feldman, in r²SCAN+rVV10 without spin, by our plane-wave PAW DFT code. That relaxed the cell's atoms again at its volume, to 0.003 eV/Å, and found its force constants by perturbation theory, at 500 eV and Γ. They were interpolated to 4×4×4 wavevectors, with the long-ranged forces of the Born charges. A mode's diffusivity sums its couplings to the others by the heat flux, and we gave that sum's delta function a Gaussian's standard deviation of 1.5 meV, which is four spacings of the lower half of the modes. The modes have Bose–Einstein statistics, and the structure is frozen at every temperature. Anharmonicity, the long free paths of sound waves, any electrons' heat and a film's interfaces are left out.", "known_error": "It usually reads low, and it failed its check on films. For about 55 bulk oxide glasses at room temperature, it gave a median 0.8 of the measured value, and 0.65 to 1.1 for eight in ten. About a quarter of those were measured as diffusivities, which we multiplied by our own heat capacities. For 19 oxide and nitride films the median was 0.8 too, but that range was 0.5 to 1.6, and it predicted the changes between one laboratory's films no better than assuming none. In–Zn and In–Ga–Zn oxides read 0.45 to 0.75, and no oxide of Hf or Zr could be checked. Other temperatures are nearly unchecked, and the cold values can be much lower still, as Si₃N₄'s was at 100 K.", "at_300_k_w_per_m_k": 0.97, "along_x_y_and_z_at_300_k_w_per_m_k": [1.07, 0.885, 0.956], "by_temperature_w_per_m_k": {"100 K": 0.487, "150 K": 0.673, "200 K": 0.803, "250 K": 0.898, "300 K": 0.97, "400 K": 1.07, "500 K": 1.13, "600 K": 1.17}}, "dielectric_response": {"method": "Perturbation theory in r²SCAN+rVV10 by our DFT code, on a shifted 2×2×2 mesh, with the ions' part from the harmonic modes at Γ. One soft mode can dominate that part in a cell.", "known_error": "These weren't themselves checked against measurements. In 356 oxide cells both constants were a median 2% above those of a method in VASP, whose static constant erred by about 25% against measured oxides. That one was 1.6 to 1.8 times too high for five of nine films with much La or Zr, and only 0.4 to 0.6 of the four highest measured constants, those of Nb₂O₅, SrTa₂O₆, LaLuO₃ and a bismuth borate.", "electronic_dielectric_constant": 2.22, "static_dielectric_constant": 4.52, "mean_born_charges_e": {"Al": 2.67, "O": -1.61, "Si": 3.18}}, "run_times": ["r²SCAN+rVV10 relaxation, perturbation theory with a field and Allen–Feldman sums in our DFT code (97 atoms): 350 s on 16 vCPUs (AMD EPYC)."]}